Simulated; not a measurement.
{"formula": "Sc2MnGeSi", "space_group": "C2/m", "property": "magnetic moments under pressure", "method": {"name": "r²SCAN, from cells of slightly less and more volume with the shape and atoms relaxed, at 0 K", "program": "dft", "known_error": "In our tests of r²SCAN on three strongly magnetic metals, the net moment's fall with pressure was within 12% of the measured one in two of them, but three times too small in YFe₂, and in 29 crystals whose d ln m/d ln V was 1 or more, another meta-GGA found no magnetic order in half, and typically differed by a factor of two in the rest."}, "notes": ["The remaining notes are on the crystal's structure and ground state.", "r²SCAN can give a metal moments that are too large, or that the real one lacks, and can choose the wrong order."], "values": {"log_moment_slope_with_log_volume": 1.04, "hydrostatic_bulk_modulus_GPa": 97.3}, "structure": {"cell": {"a": 10.276, "b": 4.02, "c": 9.605, "beta": 117.9}, "sites": [["Sc", "4i", 0.0069, 0, 0.1747], ["Sc", "4i", 0.1846, 0, 0.6109], ["Mn", "4i", 0.2746, 0, 0.1295], ["Ge", "4i", 0.4764, 0, 0.6183], ["Si", "4i", 0.3662, 0, 0.934]], "relaxed_in": "r²SCAN", "starting_structure": "a calculated one from the Open Quantum Materials Database"}, "ground_state": {"method": "r²SCAN", "program": "dft", "energy_above_hull_meV_per_atom": 0, "magnetic_order": "antiferromagnetic"}, "notes_on_the_results": {"notes": ["With 2% less and more volume (steps of 0.02 in ln V), and the shape and atoms relaxed, in the same magnetic order, the pressure changes by +2.03 and −1.86 GPa, which is a bulk modulus of 97.3 GPa. Each 1% of volume changes a by 0.39%, b by 0.30% and c by 0.33%, and the angles too.", "The integral of the spin density's size, which is 0.86 μB per atom, changes by −2.12% when squeezed and by +2.04% when stretched, so d ln m/d ln V is 1.04."]}, "run_times": {"this_property": ["r²SCAN relaxation in a fixed cell, 7 runs (10 atoms, 540 k-points, spin-polarised): from 87 s (2 steps) to 2.7 min (4 steps) on 16 vCPUs (Intel Xeon), summing to 14 min."]}}